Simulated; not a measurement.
{"formula": "K4GeSe4", "space_group": "P-43n", "property": "point defect", "of": {"defect": "K vacancy", "site": ["K", "8e", 0.1498, 0.1498, 0.1498]}, "method": {"name": "HSE06 supercell at one k-point, with the atoms held where r²SCAN+rVV10 left them after a search in PBEsol, and corrected for its size", "program": "VASP 6.6.1, with our DFT code for the band gap and the permittivities, and pydefect 0.10.1 for the correction", "known_error": "This sort of defect wasn't checked systematically, but donors' levels deeper than 0.1 eV were 0.3 eV from measured ones on average, and anion vacancies' 0.5 eV; it binds localised holes less deeply than our study in r²SCAN, by up to 2 eV in the widest gaps."}, "notes": ["The remaining notes are on the crystal's structure and ground state.", "The gap in r²SCAN+rVV10 is typically 20 to 30% too narrow, by our tests."], "caution": "Some of these results are doubtful; see the notes after them.", "values": {"host_band_gap_eV": 3.23, "stable_charges": [0, -1], "further_charges_may_be_stable": true, "transition_levels": [{"charges": "0/-1", "above_valence_band_eV": 0.62, "below_conduction_band_eV": 2.61}]}, "structure": {"cell": {"a": 13.19}, "sites": [["K", "8e", 0.1498, 0.1498, 0.1498], ["K", "24i", 0.089, 0.3507, 0.8677], ["Ge", "2a", 0, 0, 0], ["Ge", "6c", 0.25, 0.5, 0], ["Se", "8e", 0.3969, 0.3969, 0.3969], ["Se", "24i", 0.0984, 0.3472, 0.614]], "relaxed_in": "r²SCAN+rVV10", "starting_structure": "a calculated one from the Materials Project"}, "ground_state": {"method": "r²SCAN+rVV10", "program": "our DFT code", "energy_above_hull_meV_per_atom": 0, "magnetic_order": "none"}, "notes_on_the_results": {"notes": ["Charges from +1 to −1 were calculated, in a supercell of 72 atoms whose images lie 13.2 Å apart. There, at one mean-value k-point, away from Γ, VASP relaxed seven defect structures with PBEsol, and then, with r²SCAN+rVV10, the best at each charge that the defect held. A relaxation stops, often at its first step in the second functional, once it is predicted to gain under 4 meV more in the first or 8 meV in the second, and that gain is counted. One that runs out of steps may have up to 50 meV left. The size correction (after Kumagai and Oba) uses a static permittivity of 6.6. Of two sites it is on the one that is lowest at a charge of −1, by 0.10 eV in PBEsol. Its other charges were started only there, and on another site its levels may differ.", "VASP then ran HSE06 on two of the defect's structures and on the perfect cell, with the atoms held. Those are the states that were stable in r²SCAN or might become so, and the hybrid hasn't tested any other charge. The valence-band top is the perfect cell's highest level, moved by r²SCAN's step from its k-point to the true top, and the gap of 3.2 eV is HSE06's by our DFT code.", "As the Fermi level rises through the gap, the defect's charge goes from 0 to −1. (0/−1) lies 0.62 eV above the valence-band top and 2.61 eV below the conduction-band bottom. No positive state was found to be stable in the gap (but no starting structure put a second hole into the first one's distortion).", "Counting from the valence-band top, the study from r²SCAN+rVV10's energies, in the same gap, has (0/−1) at 1.18 eV. That study's energy at a charge of 0 isn't plain r²SCAN's, whose self-interaction tends to spread a carrier. The trapped hole's energy is taken from its orbital, as calculated in the same structure without that carrier.", "At a charge of −1, its 6 nearest Se (at first 3.36 to 3.45 Å away) move about 0.1 Å outwards, and its nearest Ge (at first 3.42 Å away) moves about 0.05 Å inwards. At a charge of 0, with one unpaired electron and 91% of the atoms' spin on two Se, its 6 nearest Se (at first 3.36 to 3.45 Å away) move by up to 0.2 Å outwards, and its nearest Ge (at first 3.42 Å away) moves about 0.1 Å inwards.", "With self-interaction taken out, the study in r²SCAN traps a hole 1.18 eV from the valence-band top, at a charge of 0. Methods can differ by half an eV or more on such a carrier, even on one structure.", "HSE06 often makes so wide a gap too narrow, by a few tenths of an eV or, in the widest, by over 2 eV, so levels may lie further from one edge or both than is given, and one just inside the true gap may be missed."]}, "run_times": {"this_property": ["Our DFT code, r²SCAN single point (72 atoms, 4 k-points): 59 s on 4 vCPUs (Intel Xeon).", "Our DFT code, r²SCAN single point (72 atoms, 3×3×3 k-mesh): 55 s on 16 vCPUs (Intel Xeon).", "Our DFT code, r²SCAN single point with band energies, 4 runs (72 atoms): from 40 s (4 k-points, bands at 7 k-points) to 63 s (4 k-points, bands at 6 k-points) on 16 vCPUs (Intel Xeon), summing to 3.5 min.", "Our DFT code, HSE06 single point with band energies (72 atoms, 4 k-points, bands at 1 k-point): 46 min on 32 vCPUs (Intel Xeon).", "Our DFT code, r²SCAN DFPT Γ-point phonons, permittivity and Born charges with their ground state (72 atoms, 2×2×2 k-mesh, 4×4×4 k-mesh for the field's response in a reduced basis): 2.3 h on 32 vCPUs (Intel Xeon).", "pydefect, finite-size charge corrections, 16 runs: 2 to 6 s each on 4 vCPUs, summing to 62 s.", "Its runs, timed or not, include those on the perfect crystal, and the semilocal search for the defect's structures."]}}